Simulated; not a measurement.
{"formula": "Ti2Ni2Cu2InGa", "space_group": "P-4m2", "property": "Bader charges", "method": {"name": "r²SCAN, with Bader's analysis of the density", "program": "our DFT code", "known_error": "In our tests on over 100 crystals, our DFT code's and VASP's mean charges of an element differed by 0.01 e in the median, and by about 0.3 e at most, in perchlorates, where our DFT code's match a calculation with all the electrons."}, "notes": ["A Bader charge is not an oxidation state: in a salt it's usually smaller, and in an alloy it also counts how the atoms share the space.", "Our own script averages the atoms' charges, and gives any maximum of the density on a bond between two like atoms of a non-metal or metalloid to those atoms.", "Electrons between the atoms, as in an electride, count as an atom's unless the density has a maximum there."], "values": {"mean_charges_e": {"Ti": 1.36, "Ni": -0.82, "Cu": -0.51, "In": -0.04, "Ga": -0.01}, "mean_basin_volumes_Å3": {"Ti": 10.1, "Ni": 14.8, "Cu": 13.8, "In": 17.3, "Ga": 13.8}}, "structure": {"cell": {"a": 4.228, "c": 6.076}, "sites": [["Ti", "1a", 0, 0, 0], ["Ti", "1c", 0.5, 0.5, 0.5], ["Ni", "2g", 0, 0.5, 0.2676], ["Cu", "2g", 0, 0.5, 0.7322], ["In", "1b", 0.5, 0.5, 0], ["Ga", "1d", 0, 0, 0.5]], "relaxed_in": "r²SCAN", "starting_structure": "a calculated one from the Open Quantum Materials Database"}, "ground_state": {"method": "r²SCAN", "program": "our DFT code", "energy_above_hull_meV_per_atom": 14, "magnetic_order": "none"}, "run_times": {"this_property": ["Our DFT code, r²SCAN single point with Bader charges (8 atoms, 810 k-points): 46 s on 4 vCPUs (AMD EPYC)."]}}